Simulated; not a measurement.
{"formula": "K6Yb3P5S20", "space_group": "C2/c", "property": "a calculation that gave no result", "of": "relaxed structure and ground state", "method": {"name": "r²SCAN", "program": "dft", "in_general": "The crystal is relaxed with density functional theory in a plane-wave PAW code, using r²SCAN, a meta-GGA functional, with spin. DFT starts from a learned potential's guess (PET-MAD or PET-OMat) where that lies near the starting structure, and from the starting structure too where the guess goes far. A few collinear magnetic orders are tried wherever a moment survives, and the relaxation keeps the starting symmetry unless such an order lowers it. All this is at 0 K, for perfectly ordered crystals, without zero-point energy, spin–orbit coupling, a Hubbard U or long-range dispersion forces."}, "notes": ["Its times may leave out other runs that it had begun."], "structure": {"relaxed_in": null, "starting_structure": "a measured one from the Crystallography Open Database", "before_relaxation": {"space_group": "C2/c", "cell": {"a": 27.12, "b": 12.551, "c": 25.193, "beta": 118.94}, "sites": [["K", "8f", 0.0308, 0.1786, 0.0217], ["K", "8f", 0.0686, 0.2107, 0.2303], ["K", "8f", 0.0722, 0.2054, 0.732], ["K", "8f", 0.1682, 0.3326, 0.577], ["K", "8f", 0.1779, 0.4018, 0.3624], ["K", "8f", 0.2178, 0.2899, 0.0736], ["Yb", "8f", 0.0141, 0.4903, 0.8775], ["Yb", "8f", 0.125, 0.0062, 0.4374], ["Yb", "8f", 0.2327, 0.0302, 0.2434], ["P", "8f", 0.0674, 0.2624, 0.4078], ["P", "8f", 0.0831, 0.2621, 0.9056], ["P", "8f", 0.1267, 0.4623, 0.69], ["P", "8f", 0.1697, 0.0006, 0.5947], ["P", "8f", 0.1773, 0.0278, 0.3362], ["S", "8f", 0.021, 0.1267, 0.3848], ["S", "8f", 0.0341, 0.1338, 0.8969], ["S", "8f", 0.0454, 0.356, 0.4604], ["S", "8f", 0.0503, 0.3509, 0.332], ["S", "8f", 0.0505, 0.3483, 0.8263], ["S", "8f", 0.0679, 0.3733, 0.6204], ["S", "8f", 0.0821, 0.4445, 0.2177], ["S", "8f", 0.0863, 0.3658, 0.9706], ["S", "8f", 0.0935, 0.0479, 0.5278], ["S", "8f", 0.0951, 0.0302, 0.3158], ["S", "8f", 0.1503, 0.2248, 0.4515], ["S", "8f", 0.1599, 0.2024, 0.9277], ["S", "8f", 0.163, 0.1311, 0.1393], ["S", "8f", 0.1736, 0.4496, 0.1634], ["S", "8f", 0.1819, 0.3695, 0.7601], ["S", "8f", 0.1911, 0.1003, 0.7954], ["S", "8f", 0.1958, 0.1628, 0.3013], ["S", "8f", 0.2087, 0.1166, 0.6585], ["S", "8f", 0.2154, 0.0325, 0.0523], ["S", "8f", 0.2264, 0.0249, 0.4279]]}}, "notes_on_the_results": {"notes": ["It was stopped before it finished."]}, "run_times": {"this_calculation": ["The learned potential PET-MAD, first guess at the structure, which DFT may not use (136 atoms): 44 s on 4 vCPUs (AMD EPYC).", "r²SCAN single point, with its SCF unconverged, 57 runs (136 atoms, spin-polarised): from 13 min to 1.8 h (both of those: 4 k-points, light settings) on 16 vCPUs, summing to 32 h.", "r²SCAN single point, with its SCF unconverged, 6 runs (136 atoms, spin-polarised): from 28 min (12 k-points) to 3.4 h (24 k-points) on 32 vCPUs, summing to 11 h.", "r²SCAN single point, 44 runs (136 atoms, spin-polarised): from 33 min to 4.6 h (both of those: 4 k-points, light settings) on 32 vCPUs, summing to 82 h.", "r²SCAN single point, 8 runs (136 atoms, 4 k-points, light settings): from 3.1 min to 38 min (spin-polarised) on 16 vCPUs, summing to 2.4 h.", "r²SCAN relaxation, with its SCF unconverged (136 atoms, 3 k-points, spin-polarised): 17 min on 16 vCPUs (AMD EPYC).", "r²SCAN relaxation, with its SCF unconverged (136 atoms, 12 k-points, spin-polarised): 42 min on 32 vCPUs (Intel Xeon).", "r²SCAN relaxation, 2 runs (136 atoms, spin-polarised): 3.8 h (3 k-points, 6 steps) and 8.8 h (12 k-points, 9 steps) on 32 vCPUs.", "r²SCAN single point, out of memory, 3 runs (136 atoms, spin-polarised): from 2 s (30 k-points) to 3 s (24 k-points) on 32 vCPUs, summing to 8 s.", "Together these used 3960 vCPU-hours."]}}